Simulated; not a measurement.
{"formula": "Rh4Cu3Sb", "space_group": "I4/mmm", "property": "plasma frequency and Fermi velocity", "method": {"name": "r²SCAN", "program": "The DFT code and BoltzTraP2 26.3.1", "known_error": "In our tests on 28 metals, its plasma frequencies missed the measured ones by 13% in the median and were mostly too high, most of all in the magnets Fe and FeSn, at 1.7 and 2.6 times the measured."}, "notes": ["BoltzTraP2 interpolated the bands from 3053 irreducible k-points. The sums over the Fermi surface are at 300 K, without spin–orbit coupling. The plasma frequency is Drude's, unscreened. All electrons are taken to have one mean free path λ, which isn't calculated. Correlations that make electrons heavier are left out."], "values": {"plasma_frequency_eV": 4.31, "rms_fermi_velocity_1e5_m_per_s": 3.03, "resistivity_times_mean_free_path_1e-16_ohm_m2": 9.64, "lowest_plasma_frequency_eV": 4.2, "highest_plasma_frequency_eV": 4.51, "resistivity_times_mean_free_path_along_best_axis_1e-16_ohm_m2": 9.3, "resistivity_times_mean_free_path_along_worst_axis_1e-16_ohm_m2": 9.81}, "structure": {"cell": {"a": 4.315, "c": 11.728}, "sites": [["Rh", "8g", 0, 0.5, 0.1279], ["Cu", "2a", 0, 0, 0], ["Cu", "4e", 0, 0, 0.2438], ["Sb", "2b", 0, 0, 0.5]], "relaxed_in": "r²SCAN", "starting_structure": "a calculated one from the Alexandria database"}, "ground_state": {"method": "r²SCAN", "program": "dft", "energy_above_hull_meV_per_atom": 39, "magnetic_order": "none"}, "notes_on_the_results": {"notes": ["The plasma frequency is 4.20 eV in the ab plane and 4.51 along c, with a root mean square of 4.31. On their own k-mesh, these sums have 1.06 states per eV and atom at the Fermi level.", "The resistivity times λ is 9.81 × 10⁻¹⁶ Ω m² in the ab plane and 9.30 along c, with a harmonic mean of 9.64."]}, "run_times": {"this_property": ["r²SCAN single point with band energies, 2 runs (8 atoms, 400 k-points): 15 s (bands at 87 k-points) and 23 s (bands at 180 k-points) on 4 vCPUs (AMD EPYC).", "r²SCAN single point with band energies, 10 runs (8 atoms, 400 k-points): from 11 s (bands at 320 k-points) to 19 s (bands at 1,017 k-points) on 16 vCPUs, summing to 2.5 min.", "BoltzTraP2, band interpolation and Boltzmann transport, 5 runs (8 atoms): from 8 s (9 bands, 180 irreducible k-points) to 1.7 min (9 bands, 3,053 irreducible k-points) on 4 vCPUs (AMD EPYC), summing to 2.5 min.", "Together these used 52 vCPU-minutes."]}}